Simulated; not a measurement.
{"formula": "Ba2AlTaO6", "space_group": "R-3m", "property": "orbital make-up of the electronic states", "method": {"name": "r²SCAN, with Löwdin's projections of the states", "program": "our DFT code", "known_error": "In our tests on 61 crystals, our DFT code and VASP agreed within 0.05 eV on a centre and 1 point on a share nine times in ten, but another choice of orbitals often changes a share by 10 to 60% of itself, and typically moves a centre by 0.1 eV, or by 0.3 for an early metal's d and 0.7 for a metal's p."}, "notes": ["Our DFT code projects the states on free atoms' orbitals, made orthogonal by Löwdin's method, and our own script averages over energy, so counts and shares are approximate.", "A shell's centre is the mean energy of the middle 80% of its filled states, over all its element's atoms, and its marks are the means around their 10% and 90% points. Its count includes its share of the bonds, so a formally empty shell has one too.", "What a shell has below the lowest energy that is counted, as in the 2s bands of N, O and F, is left out, so its count can be short.", "Energies are from the valence-band top, and states are counted down to −12 eV, or −17 for Ba 5p. A shell may have gaps between its marks, so its centre is a mean and needn't be a level. Weight in a distant band can pull a mark far out, and the centre too.", "The shares of the highest filled and the lowest empty state are means over any states that are degenerate with them. Those within 0.3 eV can differ, since a flatter band nearby can outweigh that state.", "The rest of the states lies in shells that aren't named, such as most elements' outer s, or in no orbital, as between the atoms. Most metals' empty p shells aren't projected on, so their neighbours' counts and shares take in part of that weight.", "The empty d shell of Ba is projected on for the shares, and not for the counts.", "The d shell of Ba is wide enough to take in part of the neighbours' states, so its weight in the filled states can be too high.", "These states are calculated without spin–orbit coupling, which would split Ba 5p and Ta 5d.", "The remaining notes are on the crystal's structure and ground state.", "In a wide-gap oxide of Ti, V, Nb, Ta, Mo or W, the gap in r²SCAN is typically 0 to 15% below the measured edge of absorption, by our tests."], "caution": "The crystal's structure or ground state is in some doubt; see the notes after the results.", "values": {"filled_shells": {"Ba 5p": {"electrons_per_atom": 5.9, "centre_eV": -10.64, "lower_mark_eV": -10.9, "upper_mark_eV": -9.2}, "Al 3p": {"electrons_per_atom": 0.6, "centre_eV": -3.9, "lower_mark_eV": -6.3, "upper_mark_eV": -2.0}, "Ta 5d": {"electrons_per_atom": 2.5, "centre_eV": -3.77, "lower_mark_eV": -5.8, "upper_mark_eV": -2.3}, "O 2p": {"electrons_per_atom": 5.1, "centre_eV": -2.26, "lower_mark_eV": -4.6, "upper_mark_eV": -0.6}}, "shares_within_0.3_eV_of_the_valence_band_top_percent": {"O 2p": 96, "Ba 5d": 2, "the rest": 2}, "shares_within_0.3_eV_of_the_conduction_band_bottom_percent": {"Ta 5d": 63, "O 2p": 17, "Ba 5d": 13, "the rest": 7}, "shares_of_the_highest_filled_state_percent": {"O 2p": 99, "the rest": 1}, "shares_of_the_lowest_empty_state_percent": {"Ta 5d": 62, "O 2p": 15, "Ba 5d": 15, "the rest": 8}}, "structure": {"cell": {"a": 5.757, "c": 28.121}, "sites": [["Ba", "6c", 0, 0, 0.1324], ["Ba", "6c", 0, 0, 0.2824], ["Al", "3a", 0, 0, 0], ["Al", "3b", 0, 0, 0.5], ["Ta", "6c", 0, 0, 0.4065], ["O", "18h", 0.1484, 0.8516, 0.4567], ["O", "18h", 0.1632, 0.8368, 0.0388]], "relaxed_in": "r²SCAN", "starting_structure": "a calculated one from the Alexandria database"}, "ground_state": {"method": "r²SCAN", "program": "our DFT code", "energy_above_hull_meV_per_atom": 28, "magnetic_order": "none"}, "notes_on_the_results": {"notes": ["The highest energy at which Ba 5p holds most of the states is −10.26 eV, and the next band begins 4.15 eV above that.", "The remaining notes are on the crystal's structure and ground state.", "Another structure of this formula, one from Alexandria in space group Fm-3m, lies 28 meV per atom below the crystal."]}, "run_times": {"this_property": ["Our DFT code, r²SCAN single point with density of states, 2 runs (20 atoms, 5×5×5 k-mesh, 12×12×12 k-mesh for the density of states): 32 to 40 s each on 16 vCPUs (AMD EPYC).", "Of these, the runs added for the analysis of the shells (methods run: r²SCAN) used 8.5 vCPU-minutes.", "Of these, the runs added for the analysis of the band edges (methods run: r²SCAN) used 11 vCPU-minutes.", "A calculation may also rest on runs that weren't added for it."]}}